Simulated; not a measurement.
{"formula": "GaCrWO6", "space_group": "P4_2nm", "property": "piezoelectric response", "method": {"name": "r²SCAN+U (U = 1 eV on Cr and 3 eV on W), from the Berry phases and stresses of strained cells, the Born charges and the vibrations at Γ, at 0 K, with those charges from Berry phases, and with the electronic permittivity in HSE06, in its magnetic order", "program": "dft", "known_error": "In our tests of r²SCAN on three crystals like wurtzite, d₃₃ was 2 to 20% from the measured one, and a soft crystal's coefficients, or those whose electrons' and atoms' parts largely cancel, can be much further off; none of those tests was on a magnet."}, "notes": ["Perturbation theory here doesn't take r²SCAN with spin, so the electronic permittivity, on which k² and g rest in part, is HSE06's. In our tests HSE06's electronic permittivity was 5% below the measured one in MnO, and 7 to 25% below PBEsol+U's in four oxides.", "The coefficients are the independent ones of one domain, in Voigt's notation, with x along a and y in the plane of a and b. e is for a held strain, and d for a free crystal. Both change sign in the inverted crystal.", "The values leave out spin–orbit coupling.", "The remaining notes are on the crystal's structure and ground state.", "In our tests on oxides, the gap in r²SCAN with a U missed measured ones by 0.5 eV on average, and was about as often too wide as too narrow.", "r²SCAN+U can choose the wrong magnetic order, or give one to a crystal that really has none."], "caution": "Some of these results are doubtful; see the notes after them.", "values": {"largest_longitudinal_e_C_per_m2": 0.25, "largest_longitudinal_d_pC_per_N": 0.9, "largest_shear_d_pC_per_N": 2.1, "size_of_hydrostatic_d_pC_per_N": 0.5, "largest_longitudinal_g_mV_m_per_N": 4.8, "largest_thickness_coupling_k2_percent": 0.1, "largest_shear_thickness_coupling_k2_percent": 0.3, "largest_clamped_film_e31f_C_per_m2": 0.28, "largest_harvesting_figure_GPa": 0.41, "e_C_per_m2": {"e15": -0.25, "e31": -0.14, "e33": -0.02}, "d_pC_per_N": {"d15": -2.1, "d31": -0.3, "d33": 0.2}, "elastic_constants_GPa": {"C11": 302, "C12": 207, "C13": 151, "C33": 469, "C44": 117, "C66": 216}}, "structure": {"cell": {"a": 4.581, "c": 8.903}, "sites": [["Ga", "2a", 0, 0, 0], ["Cr", "2a", 0, 0, 0.3296], ["W", "2a", 0, 0, 0.6637], ["O", "4c", 0.1945, 0.1945, 0.8259], ["O", "4c", 0.1959, 0.1959, 0.5044], ["O", "4c", 0.2007, 0.2007, 0.1639]], "relaxed_in": "r²SCAN+U (U = 1 eV on Cr and 3 eV on W)", "starting_structure": "a calculated one from the Alexandria database"}, "ground_state": {"method": "r²SCAN+U", "program": "dft", "energy_above_hull_meV_per_atom": 17, "magnetic_order": "antiferromagnetic"}, "notes_on_the_results": {"notes": ["The longitudinal e is largest in size along any direction 54° from c, at −0.25 C/m². Of that, −0.08 comes from the electrons with the atoms held, and −0.17 from the atoms' shifts, to which the vibration at 656 cm⁻¹ (97% O, by kinetic energy) gives −0.18.", "A plate's most nearly longitudinal thickness vibration has a coupling k² of up to 0.1%, with the plate's normal along (x, y, z) = (0.86, 0.00, 0.50). Along it, the static permittivity with the cell held is 21.0, and the stiffness against stretching is 345 GPa. A shear thickness vibration's k² is up to 0.3%, with the normal along any direction normal to c. Its motion is along (x, y, z) = (0.00, 0.00, 1.00) if the normal lies along x, with an e of 0.25 C/m² in size and a stiffness at zero field of 117 GPa. The static permittivity along that normal is 20.6.", "In a film that its substrate holds in the plane, the transverse coefficient e₃₁,f, which is the charge on its faces for a stretch in the plane, is up to 0.28 C/m² in size, with the film's normal along any direction 61° from c. With that normal, e₃₁,f is +0.28 C/m² for a stretch along (x, y, z) = (−0.49, 0.00, 0.87) if the normal lies between x and z, against +0.04 for one across that. Of the +0.28, +0.15 comes from the electrons with the atoms held, and +0.13 from the atoms' shifts, to which the vibration at 656 cm⁻¹ (97% O, by kinetic energy) gives +0.27. The harvesting figure e₃₁,f²/ε is up to 0.41 GPa, with the normal along (x, y, z) = (0.88, 0.00, 0.48), where the film's relative permittivity is 21.0.", "In size, the largest longitudinal d is 0.9 pC/N, along any direction 56° from c. The largest voltage coefficient g of a plate with electrodes on its faces, which is d over the free crystal's permittivity, both along its normal, is 4.8 mV m/N, along any direction 57° from c. The largest shear coefficient of any cut is 2.1 pC/N in size, with the field along any direction normal to c, and the shear in a plane that contains the field. The hydrostatic coefficient, which is the polarisation that an equal pressure on all sides gives, is 0.5 pC/N in size. For a field along the polar axis, in whichever sense gives the larger result, the least of the three principal strain coefficients is −0.2 pC/N. That is no further from zero than its error of 0.8 pC/N, so its sign isn't settled.", "For comparison, the crystal was relaxed again and calculated wholly in PBEsol, with a U of 2.8 eV on Cr and 6.2 eV on W. Its volume there is the same. Its gap on the k-mesh is then 1.99 eV. That gives a largest longitudinal e of 0.19 C/m² and d of 0.8 pC/N. That relaxation, and any run in PBEsol with phonons or Berry phases, count in this record's times, but not in its values."]}, "run_times": {"this_property": ["r²SCAN+U finite-difference Γ-point phonons with their ground state (36 atoms, 36 k-points, spin-polarised): 13 min on 16 vCPUs (Intel Xeon).", "r²SCAN+U single point with Berry-phase polarisation, 27 runs (36 atoms, spin-polarised): from 10 s (4×4×4 k-mesh) to 3.1 min (5×5×5 k-mesh) on 16 vCPUs, summing to 36 min.", "HSE06 single point (36 atoms, 16 k-points, spin-polarised): 96 s on 16 vCPUs (Intel Xeon).", "HSE06 DFPT permittivity and Born charges with their ground state (36 atoms, 16 k-points, further k-points of its own for the field's response, spin-polarised): 7.5 min on 32 vCPUs (Intel Xeon).", "PBEsol+U single point (36 atoms, 32 k-points, spin-polarised): 25 s on 4 vCPUs (AMD EPYC).", "PBEsol+U single point (36 atoms, 147 k-points, spin-polarised): 25 s on 16 vCPUs (AMD EPYC).", "PBEsol+U relaxation (36 atoms, 32 k-points, spin-polarised, 5 steps): 16 s on 16 vCPUs (AMD EPYC).", "PBEsol+U single point with band energies, 2 runs (36 atoms, 147 k-points, spin-polarised): 22 s (bands at 10 k-points) and 30 s (bands at 39 k-points) on 16 vCPUs (AMD EPYC).", "PBEsol+U DFPT Γ-point phonons, permittivity and Born charges with their ground state (36 atoms, 36 k-points, further k-points of its own for the field's response, spin-polarised): 4.3 min on 16 vCPUs (Intel Xeon).", "PBEsol+U single point with Berry-phase polarisation, 5 runs (36 atoms, 5×5×5 k-mesh, spin-polarised): 24 to 66 s each on 16 vCPUs (Intel Xeon), summing to 3.8 min.", "Together these used 20 vCPU-hours."]}}